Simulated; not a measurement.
{"formula": "Mg6AgAu", "space_group": "P-6m2", "property": "optical response and colour of a metal", "method": {"name": "r²SCAN", "program": "dft", "known_error": "In our tests on 21 metals, its reflectance near 633 nm missed the measured one by 4 percentage points in the median, but by 19 to 28 in copper, TiN and AuAl₂, and in an earlier test by 38 in VN."}, "notes": ["The spectrum is that of independent particles, without local fields or spin–orbit coupling. The free electrons' damping isn't calculated, but taken as 0.1 eV. The transitions between bands are smeared by 0.1 eV, and their lifetimes, which would smooth peaks and dips, are left out.", "A reflectance is a flat surface's at normal incidence, and the colour is that of its mirror reflection in daylight. They and ε are means over polarisations. The film is free-standing and has that mean ε, and the sunlight is AM1.5G. The sphere is far smaller than the wavelength, and a value for a range is a mean over photon energy. The dip is the lowest clear local minimum from 390 to 750 nm, and its place is only rough.", "The lowest plasmon is taken as the first energy at which ε₁ rises through zero with an ε₂ under 2, or under 5 if that zero is sharp. The strongest peak of energy loss can lie far higher. Over 8 eV ε₁ often grazes zero, so the plasmon can be many eV wide, and another zero could have counted. Its energy hasn't been tested against measurement."], "values": {"unscreened_plasma_energy_of_free_electrons_eV": 7.0, "least_unscreened_plasma_energy_over_polarisations_eV": 6.92, "polarisation_of_plasmon_and_onset": "none, as they are those of the mean ε", "lowest_plasmon_eV": 10.86, "interband_onset_eV": null, "reflectance_percent": {"450 nm": 72, "550 nm": 76, "633 nm": 83, "650 nm": 83}, "permittivity_at_633_nm": {"ε1": -23, "ε2": 12}, "dip_in_reflectance": {"wavelength_nm": 510, "reflectance_percent": 70}, "interband_ε2": {"0.5 eV": 58, "0.75 eV": 43, "1 eV": 42, "1.25 eV": 37, "1.5 eV": 30, "2 eV": 11, "3 eV": 7.8, "5 eV": 1.6}, "plasmonic_quality_−ε1/ε2_at_633_nm": 1.9, "colour_CIELAB": {"L*": 90, "a*": 5, "b*": 4, "C*": 6}, "sunlight_absorbed_by_an_opaque_piece_percent": 19, "daylight_through_a_10_nm_film_percent": 28, "width_of_hyperbolic_range_eV": 0.0, "absorption_of_a_small_sphere_in_water_um2_per_um3": {"400 to 700 nm": 12, "700 to 1350 nm": 2.2}, "mean_interband_ε2_from_800_to_2500_nm": 41}, "structure": {"cell": {"a": 6.087, "c": 4.822}, "sites": [["Mg", "3j", 0.4941, 0.5059, 0], ["Mg", "3k", 0.8382, 0.1618, 0.5], ["Ag", "1a", 0, 0, 0], ["Au", "1d", "1/3", "2/3", 0.5]], "relaxed_in": "r²SCAN", "starting_structure": "a calculated one from the Open Quantum Materials Database"}, "ground_state": {"method": "r²SCAN", "program": "dft", "energy_above_hull_meV_per_atom": 44, "magnetic_order": "none"}, "notes_on_the_results": {"notes": ["The free electrons' plasma energy is 7.00 eV (6.9 across c and 7.2 along c). With the transitions between bands, the lowest plasmon lies at 10.86 eV, where the mean ε₁ rises through zero and ε₂, with the free electrons' part, is 0.71.", "Up to 8 eV, the mean ε₂ of the transitions between bands has a local peak of 12 at 2.6 eV. It is already over 1 at 0.3 eV, the lowest energy that is looked at, so no onset is given. A clear window, in which it stays under 1 just above the plasmon, is looked for only where the plasmon lies under 5 eV.", "At 633 nm, depending on the polarisation, it reflects 86% across c and 78% along c, a contrast of 8 points.", "Between 0.5 and 5 eV, a small sphere of it in water absorbs with its most prominent peak at 4.88 eV, where its cross-section for each volume is 325 μm² per μm³ and ε is −3.6 + 1.6i. The sphere's plasmon needs ε₁ near −3.5 and a small ε₂."]}, "run_times": {"this_property": ["r²SCAN single point with independent-particle optics (8 atoms, 441 k-points, 98 bands, k·p interpolation between the k-points): 60 s on 4 vCPUs (AMD EPYC)."]}}